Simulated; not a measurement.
{"material": "amorphous SiO₂/largely crystalline HfO₂ with an oxide layer of 75% Pb and 25% Sr", "family": "dipole layers between amorphous silica and largely crystalline hafnia", "design": {"dopant": "Pb", "codopant": "Sr", "share": 25}, "added_cations_1e14_per_cm2": {"Pb": 5.44, "Sr": 1.81}, "method": "Learned potentials made this structure. NEP89 quenched the two films, and PET-MAD relaxed them, and then, with every mass set to 25 u, melted the middle of the stack at 5000 K, held it at 3200 K for 4.5 ps, cooled it to 1400 K in 9 ps and then to 100 K, and relaxed it. r²SCAN at 500 eV (PAW, Γ point, dipole correction) then relaxed it for up to 12 steps, towards 0.12 eV/Å. Atoms tagged 0 stayed where the potentials put them, and those tagged 2 moved as one body. The undoped stacks' and crystalline oxides' values were calculated beforehand in the DFT code, with the same PAW files. A threshold shift is the vacuum step of a blank, which is the same stack with a layer of HfO₂, less this stack's.", "check_against_measurements": "This method missed its check: for six elements, differences between mean shifts were 0.32 V off, where 0.25 was allowed and predicting no change gives 0.44. That supports a large change's direction, and not its size. The other quantities are unchecked. No measured shift was compared for Pb. Measured with Sr alone, in other stacks: the most negative of five caps of unknown dose (Kirsch et al., Applied Physics Letters, 2008), whose shifts were 0.25 to 0.6 V in size (Sivasubramani et al., VLSI Symposium 2007).", "limits": "There is no silicon channel, gate metal or fixed charge, and the layer was put at the interface by hand. The potentials have no explicit long-range electrostatics. PET-MAD's energies favour large dipoles more than r²SCAN's do, so it probably exaggerates differences between layers. The slab's free faces can set its gap. The melt's height is fixed by an assumed volume for each oxide, which the added thickness mostly repeats.", "note": "This is one small glass. Its step scatters from glass to glass by 0.6 to 1.2 V, depending on the layer, so only the mean of many is a prediction. A state's shares are as the DFT code divides it among the atoms, and another division would give other shares.", "zero_of_the_shifts": "The blank only adds HfO₂ to HfO₂, which should shift nothing, yet its vacuum step lies 0.26 ± 0.05 V from that of the stack with no layer, for an unknown cause. So the zero of these shifts is unsure by about that much, and those from the blank were mostly more negative than the measured ones.", "threshold_shift_of_all_cells_V": {"mean": -1.01, "standard_error": 0.082, "cells": 128, "mean_from_the_stack_with_no_layer": -0.745}, "r2SCAN": {"vacuum_step_hafnia_less_silica_eV": -0.125, "slab_gap_eV": 3.523, "highest_filled_state_shares": {"O": 0.95, "Si": 0.0, "Hf": 0.05, "Sr": 0.0, "Pb": 0.0}, "lowest_empty_state_shares": {"O": 0.43, "Si": 0.02, "Hf": 0.02, "Sr": 0.01, "Pb": 0.51}, "threshold_shift_V": -1.4, "largest_force_left_eV_per_angstrom": 0.06, "dopants": {"Pb": {"effective_coordination_number": 3.72, "oxygen_bond_angstrom": 2.402, "share_of_its_oxygens_on_Si": 0.56, "share_of_its_oxygens_on_Hf": 0.56}, "Sr": {"effective_coordination_number": 4.41, "oxygen_bond_angstrom": 2.488, "share_of_its_oxygens_on_Si": 0.5, "share_of_its_oxygens_on_Hf": 0.6}}, "Si_O_Si_bridges": 40, "oxygens_on_one_Si": 16, "O_O_bonds": 0}, "structure_from_the_learned_potentials": {"cell_angstrom": [10.5, 10.5, 29.0], "elements": "O Si Si O O O Si O O O O Si O Si Si O Si Si O O O Si Si O O O O O O O O O Si O O O Si Si O O O Si O O O O Si O Si O Si O O O O Si O O Si Si O O Si Si O O Si O Si O O O Hf O O Hf O O Hf O O O Hf Hf Hf O O Hf O O Hf O O Hf O O O Hf O O O O O O Hf Hf O O O O O O O O O O O Hf Hf O O O O O O Hf Hf O O Hf O O Hf Hf Hf O O O O Hf O Hf Hf Hf O Sr Pb O Pb O O Pb O O Pb O Sr Pb O Pb", "tags": "1101111001111010111110111011011110010100000000110000011001111100100100001221221122211221221112221111111221112112122212211121221222112222211112211111111111111111", "positions_angstrom": [[1.543, 2.553, 9.374], [1.929, 8.08, 9.14], [0.545, 3.571, 8.602], [1.276, 2.187, 11.932], [10.254, 4.377, 9.791], [8.621, 5.075, 11.702], [5.629, 2.102, 11.848], [4.433, 6.752, 5.015], [5.133, 9.379, 5.511], [9.222, 9.569, 10.441], [4.839, 5.444, 9.279], [8.744, 4.98, 10.114], [8.911, 3.62, 13.792], [8.955, 9.348, 6.651], [6.496, 0.272, 14.362], [5.259, 4.156, 5.071], [0.209, 9.279, 11.064], [1.605, 9.083, 16.606], [5.526, 1.816, 18.27], [5.844, 0.931, 12.992], [6.695, 5.235, 13.472], [8.358, 6.497, 7.905], [4.235, 9.075, 11.007], [6.961, 3.021, 12.044], [5.412, 1.613, 10.285], [4.256, 7.725, 7.452], [8.807, 6.469, 9.453], [0.246, 9.226, 12.654], [6.817, 6.023, 7.829], [4.244, 2.86, 12.275], [1.169, 10.483, 10.446], [5.548, 9.468, 14.729], [5.896, 0.38, 9.282], [9.848, 2.943, 7.628], [9.446, 10.3, 7.865], [4.551, 7.772, 11.95], [4.066, 5.213, 5.449], [0.838, 1.562, 10.518], [5.896, 3.523, 7.481], [5.955, 1.586, 5.556], [10.474, 4.151, 5.338], [6.244, 3.152, 5.935], [1.408, 8.662, 7.688], [2.59, 8.597, 5.448], [10.284, 9.016, 5.726], [8.441, 7.936, 7.225], [7.758, 4.224, 12.807], [9.765, 1.566, 10.024], [6.064, 0.06, 6.169], [7.864, 3.404, 5.749], [1.165, 8.214, 6.155], [2.559, 4.74, 5.001], [1.379, 4.453, 7.504], [7.47, 0.65, 9.215], [3.557, 10.211, 11.909], [1.242, 4.994, 5.953], [0.971, 6.608, 5.984], [2.454, 6.515, 8.994], [9.421, 4.08, 15.301], [9.0, 0.27, 9.358], [5.566, 9.553, 10.155], [7.378, 4.254, 9.536], [9.262, 3.897, 6.413], [3.867, 6.323, 8.242], [3.215, 8.805, 9.75], [5.434, 0.229, 7.669], [4.122, 8.143, 5.854], [0.795, 7.957, 10.299], [6.134, 4.733, 8.542], [9.126, 5.378, 7.055], [7.634, 10.082, 6.012], [3.843, 5.244, 7.048], [2.098, 5.478, 15.997], [5.532, 7.663, 22.182], [5.53, 10.386, 21.989], [7.241, 2.414, 17.276], [9.031, 7.662, 22.181], [7.283, 5.176, 23.943], [7.283, 5.827, 17.018], [7.938, 3.834, 18.654], [9.034, 10.386, 21.989], [0.281, 2.736, 23.993], [9.031, 3.884, 23.57], [8.946, 5.037, 19.842], [8.776, 10.276, 19.918], [3.78, 5.177, 23.944], [9.029, 2.412, 22.181], [0.22, 7.33, 18.371], [3.78, 7.985, 23.996], [7.281, 2.735, 23.999], [5.01, 8.337, 16.436], [0.236, 4.061, 19.709], [2.314, 1.149, 18.208], [9.033, 9.133, 23.572], [0.282, 7.985, 23.995], [0.282, 10.427, 23.946], [6.941, 9.066, 19.983], [2.059, 5.157, 19.9], [3.882, 6.62, 15.686], [4.132, 9.115, 19.734], [3.824, 1.088, 20.304], [1.007, 7.54, 16.307], [3.144, 9.214, 16.156], [0.28, 5.177, 23.944], [2.032, 3.883, 23.57], [5.599, 0.112, 19.623], [6.679, 7.268, 15.684], [2.388, 5.504, 13.842], [7.281, 10.426, 23.946], [3.275, 3.707, 19.556], [1.726, 5.854, 18.034], [9.033, 5.136, 21.986], [9.42, 8.84, 18.677], [2.032, 10.386, 21.989], [5.532, 5.137, 21.988], [5.532, 2.412, 22.183], [7.275, 1.097, 20.401], [5.532, 3.883, 23.57], [7.281, 6.548, 22.47], [1.586, 8.99, 18.304], [8.445, 0.866, 18.121], [0.31, 6.602, 20.257], [2.032, 2.411, 22.181], [6.619, 1.338, 15.582], [3.782, 2.736, 23.996], [3.781, 1.296, 22.472], [5.532, 7.459, 19.87], [7.282, 7.985, 23.997], [2.03, 5.137, 21.987], [2.032, 9.133, 23.571], [7.258, 6.329, 20.353], [3.749, 6.452, 20.349], [0.28, 6.547, 22.469], [5.532, 9.133, 23.572], [0.28, 1.297, 22.471], [2.031, 7.663, 22.179], [3.781, 10.427, 23.947], [9.006, 2.827, 16.255], [0.499, 4.322, 15.546], [2.291, 10.338, 19.781], [0.271, 0.579, 20.149], [7.28, 1.297, 22.472], [3.781, 6.548, 22.47], [3.682, 2.565, 18.112], [3.133, 3.8, 16.6], [0.095, 2.206, 18.066], [6.885, 7.632, 13.38], [6.275, 4.153, 16.601], [2.857, 7.74, 13.67], [0.548, 10.164, 16.03], [5.835, 9.679, 17.658], [10.062, 0.441, 14.014], [7.96, 10.108, 14.055], [5.692, 6.908, 17.976], [2.976, 1.167, 13.313], [9.023, 6.226, 18.146], [2.386, 4.405, 11.688], [4.892, 4.42, 14.762], [8.634, 5.442, 15.62], [8.173, 9.495, 16.796]]}, "structure_after_r2SCAN": {"cell_angstrom": [10.5, 10.5, 29.0], "elements": "O Si Si O O O Si O O O O Si O Si Si O Si Si O O O Si Si O O O O O O O O O Si O O O Si Si O O O Si O O O O Si O Si O Si O O O O Si O O Si Si O O Si Si O O Si O Si O O O Hf O O Hf O O Hf O O O Hf Hf Hf O O Hf O O Hf O O Hf O O O Hf O O O O O O Hf Hf O O O O O O O O O O O Hf Hf O O O O O O Hf Hf O O Hf O O Hf Hf Hf O O O O Hf O Hf Hf Hf O Sr Pb O Pb O O Pb O O Pb O Sr Pb O Pb", "tags": "1101111001111010111110111011011110010100000000110000011001111100100100001221221122211221221112221111111221112112122212211121221222112222211112211111111111111111", "positions_angstrom": [[1.501, 2.517, 9.361], [1.909, 8.079, 9.138], [0.545, 3.571, 8.602], [1.108, 2.126, 11.91], [10.276, 4.383, 9.807], [8.528, 5.114, 11.643], [5.342, 2.253, 11.625], [4.433, 6.752, 5.015], [5.133, 9.379, 5.511], [9.126, 9.536, 10.371], [4.848, 5.452, 9.271], [8.752, 4.989, 10.079], [8.459, 3.611, 13.634], [8.955, 9.348, 6.651], [6.138, 0.418, 14.128], [5.259, 4.156, 5.071], [0.113, 9.273, 11.0], [1.09, 9.214, 16.265], [4.981, 1.939, 17.965], [5.567, 1.058, 12.724], [6.362, 5.383, 13.117], [8.358, 6.497, 7.905], [4.14, 9.16, 10.99], [6.662, 3.174, 11.766], [5.214, 1.731, 10.068], [4.256, 7.725, 7.452], [8.845, 6.48, 9.433], [0.107, 9.296, 12.587], [6.817, 6.023, 7.829], [3.951, 2.964, 12.053], [1.064, 10.45, 10.321], [5.162, 9.639, 14.466], [5.824, 0.442, 9.261], [9.848, 2.943, 7.628], [9.446, 10.3, 7.865], [4.459, 7.868, 11.927], [4.066, 5.213, 5.449], [0.757, 1.522, 10.476], [5.896, 3.523, 7.481], [5.955, 1.586, 5.556], [10.474, 4.151, 5.338], [6.244, 3.152, 5.935], [1.408, 8.662, 7.688], [2.59, 8.597, 5.448], [10.284, 9.016, 5.726], [8.441, 7.936, 7.225], [7.443, 4.327, 12.596], [9.683, 1.568, 10.003], [6.064, 0.06, 6.169], [7.864, 3.404, 5.749], [1.165, 8.214, 6.155], [2.559, 4.74, 5.001], [1.379, 4.453, 7.504], [7.404, 0.693, 9.218], [3.338, 10.268, 11.816], [1.242, 4.994, 5.953], [0.971, 6.608, 5.984], [2.448, 6.518, 8.986], [8.927, 4.166, 15.112], [8.925, 0.275, 9.334], [5.497, 9.667, 10.202], [7.434, 4.243, 9.447], [9.262, 3.897, 6.413], [3.867, 6.323, 8.242], [3.192, 8.831, 9.695], [5.434, 0.229, 7.669], [4.122, 8.143, 5.854], [0.766, 7.943, 10.293], [6.134, 4.733, 8.542], [9.126, 5.378, 7.055], [7.634, 10.082, 6.012], [3.843, 5.244, 7.048], [1.593, 5.563, 15.711], [4.955, 7.769, 21.833], [4.953, 10.492, 21.639], [6.693, 2.548, 17.002], [8.454, 7.768, 21.831], [6.706, 5.283, 23.594], [6.75, 5.919, 16.744], [7.311, 4.09, 18.301], [8.457, 10.492, 21.64], [-0.296, 2.842, 23.644], [8.454, 3.99, 23.221], [8.398, 5.218, 19.503], [8.213, 10.399, 19.59], [3.203, 5.283, 23.594], [8.452, 2.518, 21.831], [-0.305, 7.465, 18.024], [3.203, 8.091, 23.646], [6.704, 2.841, 23.649], [4.517, 8.46, 16.081], [-0.352, 4.208, 19.337], [1.792, 1.246, 17.827], [8.456, 9.239, 23.223], [-0.295, 8.091, 23.646], [-0.295, 10.534, 23.596], [6.391, 9.187, 19.63], [1.499, 5.289, 19.566], [3.341, 6.762, 15.406], [3.556, 9.229, 19.412], [3.255, 1.218, 19.95], [0.471, 7.69, 15.955], [2.61, 9.344, 15.725], [-0.297, 5.284, 23.594], [1.455, 3.989, 23.221], [5.034, 0.231, 19.292], [6.106, 7.294, 15.321], [1.824, 5.618, 13.61], [6.704, 10.532, 23.596], [2.633, 3.793, 19.184], [1.195, 5.999, 17.705], [8.456, 5.243, 21.637], [8.949, 8.993, 18.386], [1.455, 10.492, 21.639], [4.955, 5.243, 21.638], [4.955, 2.518, 21.834], [6.704, 1.227, 20.047], [4.955, 3.99, 23.221], [6.704, 6.654, 22.12], [1.093, 9.112, 17.948], [7.889, 0.967, 17.786], [-0.246, 6.73, 19.911], [1.455, 2.517, 21.831], [6.115, 1.521, 15.308], [3.204, 2.842, 23.647], [3.204, 1.403, 22.122], [4.97, 7.582, 19.529], [6.705, 8.091, 23.648], [1.453, 5.243, 21.638], [1.454, 9.239, 23.222], [6.681, 6.467, 20.007], [3.181, 6.554, 19.99], [-0.297, 6.653, 22.12], [4.955, 9.239, 23.223], [-0.297, 1.403, 22.121], [1.454, 7.769, 21.83], [3.204, 10.533, 23.597], [8.497, 2.937, 16.072], [0.003, 4.382, 15.353], [1.75, 10.457, 19.44], [-0.284, 0.718, 19.816], [6.703, 1.403, 22.122], [3.204, 6.654, 22.12], [3.145, 2.667, 17.766], [2.678, 3.912, 16.237], [-0.407, 2.297, 17.791], [6.603, 7.706, 13.084], [5.738, 4.266, 16.246], [2.365, 7.848, 13.42], [0.025, 10.319, 15.75], [5.245, 9.8, 17.344], [9.725, 0.638, 13.772], [7.632, 10.306, 13.921], [5.171, 7.045, 17.631], [2.888, 1.204, 13.3], [8.485, 6.414, 17.821], [1.982, 4.418, 11.594], [4.451, 4.72, 14.431], [8.129, 5.533, 15.355], [7.668, 9.575, 16.501]]}, "run_times": ["melt and quench of 2 cells with the learned potential PET-MAD, 64 runs (160 atoms): 2,044 to 4,398 s each on 4 vCPUs (AMD EPYC, Intel Xeon).", "r²SCAN relaxation, 128 runs (160 atoms): 132 to 1,260 s each on 16 vCPUs (AMD EPYC, Intel Xeon).", "HSE06 single point, 4 runs (160 atoms): 402 to 963 s each on 16 vCPUs (AMD EPYC, Intel Xeon)."]}